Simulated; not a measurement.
{"series": "Cl, at the dangling bond that H111 leaves in a stack of SiO₂ on Si(001) (model 3), and in stacks of the same bonding, by the channel's share of Ge", "what_changes": "the channel's share of Ge", "about": "These values are gathered from the members' own records, and the series may have further members that aren't given here. A pair of members is compared in the methods that have both. The methods disagree on it if two put it in opposite orders, each by more than any stated margin, and it's otherwise too close to tell if one is within that margin. Signs are counted likewise. A percentage is null where the mean size is within the margin. Agreement between methods doesn't show that they're right.", "quantities": [{"quantity": "the binding energy against the free atoms or radicals, in eV, with the Fermi level at mid-gap in the material that each member names", "methods_and_checks": [{"for": ["25%: a dangling bond on Si, backed by two Si and one O, with Si₀.₇₅Ge₀.₂₅"], "about": "Plane-wave PAW DFT, with waves that fade out about a cutoff of 510 eV and end at 561, the one k-point (¼, ¼, ¼) and 0.01 eV of Gaussian smearing. The meta-GGA r²SCAN and the screened hybrid HSE06 each relaxed all the atoms, at a fixed lattice. The learned potential PET-MAD proposed the forms. Each defect is in its lowest held charge, and a group such as OH is whole unless a note says otherwise. A layer's band edges are calculated apart, in the same functional on a k-mesh, and lined up by the potential at its inner atoms. They are the bulk material's, and lack a thin layer's confinement, though a monolayer's are those of the lone sheet. A crystal's have r²SCAN's shift from spin–orbit coupling, which nothing else has, and a glass's lie in the tails of its bands. Against 10 measured activation energies of H₂'s reaction with dangling bonds and of the H's loss, with zero-point terms, HSE06 was 0.35 eV off on average (16% of their size). That missed our marks, but beat predicting no change between like cases. The others' mean misses were: HISS 0.36 eV (17%), r²SCAN 0.39 eV (18%). At the Si and Ge of a channel, its barriers counted from H₂ in the gas were on average 0.33 eV too low (21%), and its energies to free an H atom 0.48 eV too high (18%). Some of the measured barriers count from H₂ dissolved in the oxide, which could move that first error by 0.1 eV (6%) either way. Those are all in Si, SiGe, SiC or SiO₂, and no other material's, passivant's or step's energy was checked. r²SCAN's anharmonic X–H stretches were on average 2.6% from 12 measured ones, some of them on free surfaces. That failed our check, as it did no better between like cases than predicting no change. Against 10 measured levels of dangling bonds at Si and SiC under SiO₂, HSE06 was 0.58 eV off on average (28% of the gap). That failed our check, as it did no better between like cases than predicting no change. On Si its +1/0 levels were on average 0.31 eV too low (28%), and its 0/−1 levels 0.13 eV too high (12%). On SiC those of a C adatom over a second-layer C, which may not be the measured centre, were 2.01 eV too high (62%). Against 46 measured levels of main-group defects in bulk crystals, placed in the middle of such stacks' channels, HSE06 gave a value for 43, and was 0.13 eV off on average (7% of the gap). That missed our marks, but beat predicting no change between like cases. Against 24 measured levels of transition metals placed likewise, HSE06 was 0.18 eV off on average (13% of the gap). That passed our check. Against 9 measured levels in insulators, which are less surely assigned, HSE06 gave a value for 7, and was 0.54 eV off on average (8% of the insulator's calculated gap), mostly too low. That missed our marks, but beat predicting no change between like cases. Against 36 measured valence offsets at insulators, HSE06 was 0.73 eV off on average (36% of their size), mostly too low. That missed our marks, but beat predicting no change between like cases. HSE06's isotropic hyperfine couplings were a median of 22% from 9 measured ones. That missed our marks, but beat predicting no change between like cases. On SiO₂ on strained Si₀.₇₅Ge₀.₂₅(001): The disorder of so small a cell leaves a built-in field of about 0.5 V/nm in the film, in HSE06, which shifts its levels with depth. The alloy's order has two planes of pure Si and two of half Ge in turn, which a trend with depth will follow. The three planes beside interface 2 have no Ge."}, {"for": ["50%: a dangling bond on Si, backed by one Ge, one O and one Si, with Si₀.₅Ge₀.₅"], "about": "Plane-wave PAW DFT, with waves that fade out about a cutoff of 510 eV and end at 561, the one k-point (¼, ¼, ¼) and 0.01 eV of Gaussian smearing. The meta-GGA r²SCAN and the screened hybrid HSE06 each relaxed all the atoms, at a fixed lattice. The learned potential PET-MAD proposed the forms. Each defect is in its lowest held charge, and a group such as OH is whole unless a note says otherwise. A layer's band edges are calculated apart, in the same functional on a k-mesh, and lined up by the potential at its inner atoms. They are the bulk material's, and lack a thin layer's confinement, though a monolayer's are those of the lone sheet. A crystal's have r²SCAN's shift from spin–orbit coupling, which nothing else has, and a glass's lie in the tails of its bands. Against 10 measured activation energies of H₂'s reaction with dangling bonds and of the H's loss, with zero-point terms, HSE06 was 0.35 eV off on average (16% of their size). That missed our marks, but beat predicting no change between like cases. The others' mean misses were: HISS 0.36 eV (17%), r²SCAN 0.39 eV (18%). At the Si and Ge of a channel, its barriers counted from H₂ in the gas were on average 0.33 eV too low (21%), and its energies to free an H atom 0.48 eV too high (18%). Some of the measured barriers count from H₂ dissolved in the oxide, which could move that first error by 0.1 eV (6%) either way. Those are all in Si, SiGe, SiC or SiO₂, and no other material's, passivant's or step's energy was checked. r²SCAN's anharmonic X–H stretches were on average 2.6% from 12 measured ones, some of them on free surfaces. That failed our check, as it did no better between like cases than predicting no change. Against 10 measured levels of dangling bonds at Si and SiC under SiO₂, HSE06 was 0.58 eV off on average (28% of the gap). That failed our check, as it did no better between like cases than predicting no change. On Si its +1/0 levels were on average 0.31 eV too low (28%), and its 0/−1 levels 0.13 eV too high (12%). On SiC those of a C adatom over a second-layer C, which may not be the measured centre, were 2.01 eV too high (62%). Against 46 measured levels of main-group defects in bulk crystals, placed in the middle of such stacks' channels, HSE06 gave a value for 43, and was 0.13 eV off on average (7% of the gap). That missed our marks, but beat predicting no change between like cases. Against 24 measured levels of transition metals placed likewise, HSE06 was 0.18 eV off on average (13% of the gap). That passed our check. Against 9 measured levels in insulators, which are less surely assigned, HSE06 gave a value for 7, and was 0.54 eV off on average (8% of the insulator's calculated gap), mostly too low. That missed our marks, but beat predicting no change between like cases. Against 36 measured valence offsets at insulators, HSE06 was 0.73 eV off on average (36% of their size), mostly too low. That missed our marks, but beat predicting no change between like cases. HSE06's isotropic hyperfine couplings were a median of 22% from 9 measured ones. That missed our marks, but beat predicting no change between like cases. For SiO₂ on strained Si₀.₅Ge₀.₅(001), the HSE06 barrier for electrons from Si₀.₅Ge₀.₅ into amorphous SiO₂, as a mean over its interfaces, is 0.70 eV (23%) under one laboratory's measurement. On SiO₂ on strained Si₀.₅Ge₀.₅(001): The disorder of so small a cell leaves a built-in field of about 0.5 V/nm in the film, in HSE06, which shifts its levels with depth."}], "members": [{"member": "25%: a dangling bond on Si, backed by two Si and one O, with Si₀.₇₅Ge₀.₂₅", "note": "The stack was built round an H atom at this site, so a larger passivant may have less room than one that was there as the insulator grew.", "HSE06": 2.68, "HISS": 2.7, "r²SCAN": 2.88}, {"member": "50%: a dangling bond on Si, backed by one Ge, one O and one Si, with Si₀.₅Ge₀.₅", "note": "The stack was built round an H atom at this site, so a larger passivant may have less room than one that was there as the insulator grew.", "HSE06": 2.63, "HISS": 2.65, "r²SCAN": 2.83}], "agreement": {"margin": 0.05, "all methods": {"on_each_member's_sign": {"agree": 2, "disagree": 0}, "on_each_pair's_order": {"agree": 0, "disagree": 0, "too_close_to_tell": 1}}, "HISS against HSE06": {"on_each_member's_sign": {"agree": 2, "disagree": 0}, "on_each_pair's_order": {"agree": 0, "disagree": 0, "too_close_to_tell": 1}, "mean_difference": 0.02, "mean_absolute_difference_as_percent_of_the_mean_size": 0.8, "mean_absolute_difference_in_changes_between_members_as_percent_of_their_mean_size": 0.0}, "r²SCAN against HSE06": {"on_each_member's_sign": {"agree": 2, "disagree": 0}, "on_each_pair's_order": {"agree": 0, "disagree": 0, "too_close_to_tell": 1}, "mean_difference": 0.2, "mean_absolute_difference_as_percent_of_the_mean_size": 7.5, "mean_absolute_difference_in_changes_between_members_as_percent_of_their_mean_size": 0.0}}}, {"quantity": "the energy that passivation takes up, in eV, with atoms exchanged with their elements and the Fermi level at mid-gap in the material that each member names", "methods_and_checks": [{"for": ["25%: a dangling bond on Si, backed by two Si and one O, with Si₀.₇₅Ge₀.₂₅"], "about": "Plane-wave PAW DFT, with waves that fade out about a cutoff of 510 eV and end at 561, the one k-point (¼, ¼, ¼) and 0.01 eV of Gaussian smearing. The meta-GGA r²SCAN and the screened hybrid HSE06 each relaxed all the atoms, at a fixed lattice. The learned potential PET-MAD proposed the forms. Each defect is in its lowest held charge, and a group such as OH is whole unless a note says otherwise. A layer's band edges are calculated apart, in the same functional on a k-mesh, and lined up by the potential at its inner atoms. They are the bulk material's, and lack a thin layer's confinement, though a monolayer's are those of the lone sheet. A crystal's have r²SCAN's shift from spin–orbit coupling, which nothing else has, and a glass's lie in the tails of its bands. Against 10 measured activation energies of H₂'s reaction with dangling bonds and of the H's loss, with zero-point terms, HSE06 was 0.35 eV off on average (16% of their size). That missed our marks, but beat predicting no change between like cases. The others' mean misses were: HISS 0.36 eV (17%), r²SCAN 0.39 eV (18%). At the Si and Ge of a channel, its barriers counted from H₂ in the gas were on average 0.33 eV too low (21%), and its energies to free an H atom 0.48 eV too high (18%). Some of the measured barriers count from H₂ dissolved in the oxide, which could move that first error by 0.1 eV (6%) either way. Those are all in Si, SiGe, SiC or SiO₂, and no other material's, passivant's or step's energy was checked. r²SCAN's anharmonic X–H stretches were on average 2.6% from 12 measured ones, some of them on free surfaces. That failed our check, as it did no better between like cases than predicting no change. Against 10 measured levels of dangling bonds at Si and SiC under SiO₂, HSE06 was 0.58 eV off on average (28% of the gap). That failed our check, as it did no better between like cases than predicting no change. On Si its +1/0 levels were on average 0.31 eV too low (28%), and its 0/−1 levels 0.13 eV too high (12%). On SiC those of a C adatom over a second-layer C, which may not be the measured centre, were 2.01 eV too high (62%). Against 46 measured levels of main-group defects in bulk crystals, placed in the middle of such stacks' channels, HSE06 gave a value for 43, and was 0.13 eV off on average (7% of the gap). That missed our marks, but beat predicting no change between like cases. Against 24 measured levels of transition metals placed likewise, HSE06 was 0.18 eV off on average (13% of the gap). That passed our check. Against 9 measured levels in insulators, which are less surely assigned, HSE06 gave a value for 7, and was 0.54 eV off on average (8% of the insulator's calculated gap), mostly too low. That missed our marks, but beat predicting no change between like cases. Against 36 measured valence offsets at insulators, HSE06 was 0.73 eV off on average (36% of their size), mostly too low. That missed our marks, but beat predicting no change between like cases. HSE06's isotropic hyperfine couplings were a median of 22% from 9 measured ones. That missed our marks, but beat predicting no change between like cases. On SiO₂ on strained Si₀.₇₅Ge₀.₂₅(001): The disorder of so small a cell leaves a built-in field of about 0.5 V/nm in the film, in HSE06, which shifts its levels with depth. The alloy's order has two planes of pure Si and two of half Ge in turn, which a trend with depth will follow. The three planes beside interface 2 have no Ge."}, {"for": ["50%: a dangling bond on Si, backed by one Ge, one O and one Si, with Si₀.₅Ge₀.₅"], "about": "Plane-wave PAW DFT, with waves that fade out about a cutoff of 510 eV and end at 561, the one k-point (¼, ¼, ¼) and 0.01 eV of Gaussian smearing. The meta-GGA r²SCAN and the screened hybrid HSE06 each relaxed all the atoms, at a fixed lattice. The learned potential PET-MAD proposed the forms. Each defect is in its lowest held charge, and a group such as OH is whole unless a note says otherwise. A layer's band edges are calculated apart, in the same functional on a k-mesh, and lined up by the potential at its inner atoms. They are the bulk material's, and lack a thin layer's confinement, though a monolayer's are those of the lone sheet. A crystal's have r²SCAN's shift from spin–orbit coupling, which nothing else has, and a glass's lie in the tails of its bands. Against 10 measured activation energies of H₂'s reaction with dangling bonds and of the H's loss, with zero-point terms, HSE06 was 0.35 eV off on average (16% of their size). That missed our marks, but beat predicting no change between like cases. The others' mean misses were: HISS 0.36 eV (17%), r²SCAN 0.39 eV (18%). At the Si and Ge of a channel, its barriers counted from H₂ in the gas were on average 0.33 eV too low (21%), and its energies to free an H atom 0.48 eV too high (18%). Some of the measured barriers count from H₂ dissolved in the oxide, which could move that first error by 0.1 eV (6%) either way. Those are all in Si, SiGe, SiC or SiO₂, and no other material's, passivant's or step's energy was checked. r²SCAN's anharmonic X–H stretches were on average 2.6% from 12 measured ones, some of them on free surfaces. That failed our check, as it did no better between like cases than predicting no change. Against 10 measured levels of dangling bonds at Si and SiC under SiO₂, HSE06 was 0.58 eV off on average (28% of the gap). That failed our check, as it did no better between like cases than predicting no change. On Si its +1/0 levels were on average 0.31 eV too low (28%), and its 0/−1 levels 0.13 eV too high (12%). On SiC those of a C adatom over a second-layer C, which may not be the measured centre, were 2.01 eV too high (62%). Against 46 measured levels of main-group defects in bulk crystals, placed in the middle of such stacks' channels, HSE06 gave a value for 43, and was 0.13 eV off on average (7% of the gap). That missed our marks, but beat predicting no change between like cases. Against 24 measured levels of transition metals placed likewise, HSE06 was 0.18 eV off on average (13% of the gap). That passed our check. Against 9 measured levels in insulators, which are less surely assigned, HSE06 gave a value for 7, and was 0.54 eV off on average (8% of the insulator's calculated gap), mostly too low. That missed our marks, but beat predicting no change between like cases. Against 36 measured valence offsets at insulators, HSE06 was 0.73 eV off on average (36% of their size), mostly too low. That missed our marks, but beat predicting no change between like cases. HSE06's isotropic hyperfine couplings were a median of 22% from 9 measured ones. That missed our marks, but beat predicting no change between like cases. For SiO₂ on strained Si₀.₅Ge₀.₅(001), the HSE06 barrier for electrons from Si₀.₅Ge₀.₅ into amorphous SiO₂, as a mean over its interfaces, is 0.70 eV (23%) under one laboratory's measurement. On SiO₂ on strained Si₀.₅Ge₀.₅(001): The disorder of so small a cell leaves a built-in field of about 0.5 V/nm in the film, in HSE06, which shifts its levels with depth."}], "members": [{"member": "25%: a dangling bond on Si, backed by two Si and one O, with Si₀.₇₅Ge₀.₂₅", "note": "The stack was built round an H atom at this site, so a larger passivant may have less room than one that was there as the insulator grew.", "HSE06": -1.38, "HISS": -1.5, "r²SCAN": -1.58}, {"member": "50%: a dangling bond on Si, backed by one Ge, one O and one Si, with Si₀.₅Ge₀.₅", "note": "The stack was built round an H atom at this site, so a larger passivant may have less room than one that was there as the insulator grew.", "HSE06": -1.33, "HISS": -1.44, "r²SCAN": -1.54}], "agreement": {"margin": 0.05, "all methods": {"on_each_member's_sign": {"agree": 2, "disagree": 0}, "on_each_pair's_order": {"agree": 0, "disagree": 0, "too_close_to_tell": 1}}, "HISS against HSE06": {"on_each_member's_sign": {"agree": 2, "disagree": 0}, "on_each_pair's_order": {"agree": 0, "disagree": 0, "too_close_to_tell": 1}, "mean_difference": -0.115, "mean_absolute_difference_as_percent_of_the_mean_size": 8.5, "mean_absolute_difference_in_changes_between_members_as_percent_of_their_mean_size": null}, "r²SCAN against HSE06": {"on_each_member's_sign": {"agree": 2, "disagree": 0}, "on_each_pair's_order": {"agree": 0, "disagree": 0, "too_close_to_tell": 1}, "mean_difference": -0.205, "mean_absolute_difference_as_percent_of_the_mean_size": 15.1, "mean_absolute_difference_in_changes_between_members_as_percent_of_their_mean_size": null}}}]}